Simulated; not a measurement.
{"formula": "C7H6N6O2", "space_group": "P-1", "property": "spin–orbit splittings at the band edges", "method": {"name": "r²SCAN with spin–orbit coupling", "program": "dft", "known_error": "In our tests on 11 semiconductors with no atom heavier than tellurium, r²SCAN's split-off energies were typically 5% under the measured ones (in Carrier and Wei, arXiv:cond-mat/0403409), while its gaps are usually too narrow, and its spin splittings have had only one test against measurement (Sakano et al., arXiv:1205.3005)."}, "notes": ["The bands, and so the gap, were made self-consistent with spin–orbit coupling, with no atom moved.", "The crystal has an inversion, which with time reversal keeps every level twofold, so no band's spins are split.", "Coordinates of k are in the reciprocal axes of the conventional cell.", "The remaining notes are on the crystal's structure and ground state.", "In a crystal of molecules, the gap in r²SCAN+rVV10 was typically 35 to 45% narrower than by G₀W₀ in our tests."], "structure": {"cell": {"a": 7.797, "b": 7.756, "c": 8.447, "alpha": 70.5, "beta": 72.28, "gamma": 60.77}, "sites": [["C", "2i", 0.0266, 0.1937, 0.1721], ["C", "2i", 0.0251, 0.1052, 0.7418], ["C", "2i", 0.0792, 0.9049, 0.8308], ["C", "2i", 0.1267, 0.7923, 0.3548], ["C", "2i", 0.1829, 0.0905, 0.2643], ["C", "2i", 0.2323, 0.8917, 0.3582], ["C", "2i", 0.3583, 0.3171, 0.1377], ["H", "2i", 0.0149, 0.6491, 0.8935], ["H", "2i", 0.1611, 0.6379, 0.4256], ["H", "2i", 0.2025, 0.8284, 0.8996], ["H", "2i", 0.3251, 0.2741, 0.9244], ["H", "2i", 0.3517, 0.8172, 0.432], ["H", "2i", 0.4276, 0.4424, 0.8934], ["O", "2i", 0.054, 0.397, 0.7106], ["O", "2i", 0.2821, 0.1108, 0.8172], ["N", "2i", 0.1276, 0.2118, 0.7555], ["N", "2i", 0.2891, 0.1932, 0.2659], ["N", "2i", 0.3307, 0.1867, 0.4145], ["N", "2i", 0.3475, 0.3637, 0.9727], ["N", "2i", 0.4175, 0.3019, 0.3755], ["N", "2i", 0.4389, 0.3859, 0.2065]], "relaxed_in": "r²SCAN+rVV10", "starting_structure": "a measured one from the Crystallography Open Database"}, "values": {"r²SCAN_gap_without_the_coupling_eV": 2.1, "r²SCAN_gap_with_the_coupling_eV": 2.1, "valence_top_at": "zone-boundary point k = (0.5, 0, 0)", "conduction_bottom_at": "near k = (0.33, 0.65, 0.13)", "valence_spin_splitting_meV": 0, "valence_spin_splitting_coefficient_α_eV_Å": 0, "conduction_spin_splitting_meV": 0, "conduction_spin_splitting_coefficient_α_eV_Å": 0}, "ground_state": {"method": "r²SCAN+rVV10", "program": "dft", "energy_above_hull_meV_per_atom": 404, "magnetic_order": "none"}, "notes_on_the_results": {"notes": ["Without the coupling, neither edge is a threefold level that lies clear of the other bands, so no split-off energy is given.", "The remaining notes are on the crystal's structure and ground state.", "Its volume ends 7% smaller than in the measured structure from which it began. The calculation leaves out thermal and zero-point expansion."]}, "run_times": {"this_property": ["r²SCAN single point, 2 runs (42 atoms): 6 s (3×3×3 k-mesh) and 13 s (100 k-points) on 16 vCPUs (AMD EPYC).", "r²SCAN single point with band energies, 2 runs (42 atoms, 3×3×3 k-mesh): 10 s (bands at 76 k-points) and 17 s (bands at 106 k-points) on 16 vCPUs (AMD EPYC).", "r²SCAN+SOC single point with band energies (42 atoms, 3×3×3 k-mesh, with a search for the band edges over many further k-points): 20 s on 16 vCPUs (AMD EPYC).", "Together these used 18 vCPU-minutes."]}}